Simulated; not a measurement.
{"formula": "KAg3Mn(CN)6", "space_group": "P312", "property": "magnetic ground state among collinear orders", "method": {"name": "r²SCAN", "program": "dft", "known_error": "On insulators without a U in our tests, it told rightly whether a magnet has a net moment or is an antiferromagnet in 124 of 135, missed measured ordered moments by 0.4 μB on average, and gave an order to 9 of 22 that really have none. Its competing phases and elements may have used any of our builds. Put on one zero, their energies agreed within 0.13 meV per atom in nine of ten, but about one magnetic run in fifty ended in another state."}, "notes": ["The moments are spins alone, and a site's is that within a sphere whose radius is about 0.4 of its atom's shortest bond."], "caution": "Some of these results are doubtful; see the notes after them.", "values": {"magnetic_order": "antiferromagnetic", "kind_of_order_is_decided_in_this_method": true, "net_moment_μB_per_formula_unit": 0.0, "site_moments_μB": {"Mn": [4.22, -4.22]}, "list_of_orders": [{"order": "the ground state's order (spins opposed in none of the Mn–Mn pairs at 6.76 Å and all at 8.21 Å)", "energy_meV_per_magnetic_atom": -0.9}, {"order": "spins opposed in 2/3 of the Mn–Mn pairs at 6.76 Å and all at 8.21 Å", "energy_meV_per_magnetic_atom": -0.7}, {"order": "spins opposed in 2/3 of the Mn–Mn pairs at 6.76 Å and none at 8.21 Å", "energy_meV_per_magnetic_atom": -0.2}, {"order": "parallel spins", "energy_meV_per_magnetic_atom": 0}]}, "structure": {"cell": {"a": 6.757, "c": 8.212}, "sites": [["K", "1a", 0, 0, 0], ["Ag", "3k", 0.8263, 0.1737, 0.5], ["Mn", "1c", "1/3", "2/3", 0], ["C", "6l", 0.3398, 0.0166, 0.2857], ["N", "6l", 0.0756, 0.4066, 0.1643]], "relaxed_in": "r²SCAN", "starting_structure": "a measured one from the Crystallography Open Database"}, "ground_state": {"method": "r²SCAN", "program": "dft", "energy_above_hull_meV_per_atom": 298}, "notes_on_the_results": {"notes": ["By their coarse meshes of k-points, the list's energies can be several meV off.", "The lowest orders that were compared lie within 1 meV per magnetic atom of each other, so in this method the crystal would order only below about 10 K, if at all, unless other pairs of spins couple more strongly.", "Spins are parallel out to 6.76 Å, and opposed in all of the Mn–Mn pairs at 8.21 Å and in all at 10.63 Å. The spins form alternating (001) layers, 8.2 Å apart. With its spins parallel, the net moment is 5.00 μB per formula unit, which counts the spin outside the spheres too.", "This is the lowest state found from four collinear starts. The list's distances and energies, per Mn, are from rougher runs with fewer k-points, on the structure relaxed from parallel spins. With the full k-points, and relaxed only where that promised a gain, this state lies 0.8 meV per Mn below parallel spins. Relaxing this order promised next to no gain, so its structure is the one to which the parallel start relaxed.", "Without a U, the gap in r²SCAN of a compound with moments on an open d shell can be several times too narrow."]}}